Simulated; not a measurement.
{"material": "amorphous Ta₅₈Ti₃₅Nb₇ oxide", "family": "optical oxide films and glasses", "design": {"base": "Ta", "second": "Ti", "second_percent": 35, "third": "Nb", "third_percent": 7, "fourth": null, "fourth_percent": 0}, "nominal_atomic_percent": {"Nb": 2.11, "O": 69.92, "Ta": 17.44, "Ti": 10.53}, "method": "One cell of this glass, which learned potentials quenched from the melt and DFT then relaxed. One cell's values scatter about the glass's. Springs kept the hot anions from pairing. So fast a quench leaves more disorder than a real glass has, and the composition may really crystallise or unmix. VASP then calculated the cells in r²SCAN+rVV10 at one k-point, without spin. A cell counts as relaxed if no force is over 0.15 eV/Å. A learned potential proposes how the ions follow a strain or a field, and directions in which it slides are pinned. That can leave one cell's modulus a fifth too high. The moduli are Voigt's averages, an upper bound. Neighbours are counted within 1.32 times the cation's usual distance to its three nearest anions, and their means are over the cations. The mean bond length averages each kind of bond's median. The formation energy is from the elements' crystals and molecules, whose runs had their own cutoff and k-meshes, with no correction. The electrons' responses are plain r²SCAN's. The spectrum is of independent electrons on a finer mesh, with the empty bands raised by HSE06's shift. Tauc's line is fitted where α is 30,000 to 200,000 per cm, and no gap is given where it ends well below the cells' lowest transitions. The index is at 633 nm, from ε∞ in a finite field, with that spectrum's dispersion.", "check_against_measurements": {"summary": "Against measurements on dense films and bulk glasses of oxides and oxynitrides, this method's mean error, and its root-mean-square error in a change, were: density 1% low and 5% (45 cases); Young's modulus 18% low and 21% (29 cases); index 1% high and 3% (34 cases); dielectric constant κ 3% low and 37% (76 cases); Tauc gap 13% low and 23% (31 cases, and 1 with no value). Over amorphous materials of all sorts, they were 1% high and 2% for 50 bond lengths, and 1% high and 13% for 53 coordination numbers. No formation energy or thermal conductivity was compared.", "properties": {"density": {"bar": "met", "least_change_taken_as_resolved": "12%"}, "Young's modulus": {"bar": "missed, with an error in a change of 21% (23% among films), against a bar of 11% and 64% for predicting no change", "least_change_taken_as_resolved": "26%"}, "refractive index": {"bar": "missed, with an error in a change of 4.1% among films, against a bar of 3.5% and 19% for predicting no change", "least_change_taken_as_resolved": "7%"}, "dielectric constant κ": {"bar": "missed, with an error in a change of 37% (45% among films), against a bar of 15% and 90% for predicting no change", "least_change_taken_as_resolved": "57%"}, "Tauc gap": {"bar": "missed, with an error in a change of 23%, against a bar of 9% and 39% for predicting no change", "least_change_taken_as_resolved": "26%"}, "mean bond length": {"bar": "missed, with an error in a change of 2.7% among films, against a bar of 2% and 22% for predicting no change", "least_change_taken_as_resolved": "4%"}, "mean coordination number": {"bar": "missed, with an error in a change of 13% (15% among films), against a bar of 10% and 69% for predicting no change", "least_change_taken_as_resolved": "17%"}}}, "atoms_in_the_cell": {"Nb": 2, "O": 70, "Ta": 18, "Ti": 10}, "density_g_per_cm3": 6.561, "mean_coordination": 5.533, "mean_bond_length_angstrom": 1.964, "formation_energy_ev_per_atom": -3.104, "static_dielectric_constant": 24.929, "refractive_index": 2.242, "tauc_gap_ev": 4.419, "electronic_dielectric_constant": 4.786, "hse06_gap_between_levels_at_gamma_ev": 4.516, "failures": ["It gave no elastic constants. They came out unstable, which this method's noise can cause."], "structure_from_the_learned_potential": {"cubic_cell_side_angstrom": 10.9, "positions_angstrom": {"Nb": [[1.926, 7.165, 0.81], [5.971, 3.637, 1.19]], "O": [[1.136, 6.723, 3.37], [5.366, 8.406, 9.364], [9.536, 5.565, 10.143], [1.831, 5.355, 1.245], [6.905, 5.505, 9.09], [2.888, 0.348, 3.993], [4.401, 2.521, 4.318], [0.237, 0.172, 5.006], [2.333, 9.051, 1.441], [4.185, 2.883, 1.703], [6.125, 0.806, 5.602], [5.72, 4.94, 2.623], [8.875, 3.49, 8.944], [1.566, 0.126, 10.118], [1.548, 1.74, 1.709], [5.468, 9.533, 0.825], [6.439, 7.125, 0.223], [5.253, 9.784, 3.612], [5.524, 8.508, 6.822], [10.3, 1.206, 8.646], [3.11, 5.072, 3.5], [1.025, 6.732, 6.366], [10.049, 9.67, 7.253], [4.594, 0.037, 8.857], [5.427, 2.642, 7.471], [0.504, 3.424, 7.637], [8.409, 5.591, 4.002], [7.723, 9.173, 8.817], [8.681, 1.146, 6.524], [7.51, 6.695, 6.886], [1.113, 7.116, 10.07], [2.962, 8.039, 7.974], [4.996, 4.725, 10.795], [10.501, 9.196, 9.777], [7.73, 4.201, 0.772], [9.28, 2.025, 0.684], [3.528, 0.268, 1.654], [10.38, 2.577, 5.663], [9.314, 2.373, 3.492], [5.552, 4.777, 5.615], [0.053, 4.738, 4.63], [4.696, 6.089, 8.002], [1.78, 10.396, 7.547], [2.241, 5.336, 8.741], [6.769, 1.986, 2.023], [2.61, 4.457, 6.289], [0.44, 3.551, 10.416], [7.997, 8.157, 2.876], [7.391, 3.058, 4.854], [3.886, 6.705, 5.566], [10.714, 10.499, 1.479], [10.798, 7.712, 1.194], [5.825, 2.271, 10.427], [2.162, 1.722, 6.18], [10.457, 8.767, 3.516], [1.738, 3.053, 3.802], [8.65, 8.081, 0.284], [9.49, 7.119, 8.336], [8.862, 4.354, 6.625], [7.604, 9.239, 5.64], [6.149, 7.149, 4.616], [7.971, 10.316, 0.909], [4.134, 7.518, 2.604], [1.724, 8.921, 5.115], [3.59, 7.039, 10.821], [10.434, 4.414, 1.974], [3.992, 10.234, 6.239], [8.71, 10.814, 3.358], [3.028, 2.56, 9.293], [9.531, 7.585, 5.58]], "Ta": [[5.153, 6.376, 9.936], [2.125, 10.707, 5.619], [2.636, 6.278, 7.077], [5.748, 9.934, 5.382], [1.593, 10.896, 1.036], [9.634, 3.854, 0.374], [8.597, 8.529, 7.227], [1.202, 4.85, 3.027], [5.706, 2.836, 5.565], [9.491, 0.933, 4.825], [4.625, 6.098, 3.692], [4.728, 1.871, 9.043], [8.529, 5.358, 8.361], [9.114, 4.027, 4.692], [3.14, 1.932, 2.877], [0.304, 10.493, 8.66], [6.955, 8.897, 10.634], [9.485, 9.041, 1.957]], "Ti": [[5.686, 6.463, 6.467], [9.639, 2.505, 7.53], [4.273, 9.212, 8.031], [8.264, 1.073, 1.861], [1.393, 3.253, 5.801], [1.599, 3.715, 9.085], [4.26, 9.426, 2.075], [10.195, 7.422, 10.241], [7.998, 7.359, 4.446], [0.437, 7.715, 4.782]]}}, "structure_relaxed_by_dft": {"cubic_cell_side_angstrom": 10.846, "positions_angstrom": {"Nb": [[1.926, 7.102, 0.93], [5.936, 3.607, 1.146]], "O": [[1.242, 6.75, 3.155], [5.281, 8.334, 9.279], [9.535, 5.536, 10.114], [1.932, 5.239, 1.206], [6.868, 5.467, 9.143], [2.695, 0.248, 3.904], [4.37, 2.409, 4.34], [0.117, 0.221, 4.98], [2.319, 9.015, 1.509], [4.138, 2.888, 1.725], [6.081, 0.784, 5.656], [5.711, 4.925, 2.56], [8.852, 3.479, 8.964], [1.552, 0.092, 10.162], [1.478, 1.755, 1.76], [5.399, 9.56, 0.735], [6.314, 7.066, 0.238], [5.25, 9.881, 3.521], [5.554, 8.5, 6.786], [10.396, 1.263, 8.604], [3.138, 5.067, 3.531], [1.084, 6.575, 6.348], [9.994, 9.688, 7.259], [4.627, 0.045, 8.669], [5.431, 2.744, 7.433], [0.579, 3.504, 7.635], [8.311, 5.683, 3.962], [7.641, 9.139, 8.752], [8.662, 1.248, 6.587], [7.457, 6.669, 6.988], [1.157, 7.059, 10.077], [2.949, 7.935, 7.936], [4.903, 4.627, 10.681], [10.443, 9.184, 9.779], [7.694, 4.157, 0.743], [9.271, 1.969, 0.704], [3.499, 0.316, 1.63], [10.375, 2.699, 5.666], [9.37, 2.592, 3.499], [5.589, 4.793, 5.441], [0.04, 4.999, 4.555], [4.751, 6.029, 7.897], [1.82, 10.236, 7.517], [2.416, 5.297, 8.791], [6.701, 1.977, 2.028], [2.764, 4.325, 6.328], [0.481, 3.518, 10.388], [7.653, 8.275, 2.648], [7.452, 2.976, 4.911], [3.89, 6.687, 5.534], [10.629, 10.33, 1.686], [10.72, 7.641, 1.179], [5.847, 2.203, 10.383], [2.135, 1.601, 6.179], [9.891, 8.227, 3.534], [1.713, 3.071, 3.854], [8.567, 7.965, 0.203], [9.465, 7.121, 8.327], [8.858, 4.421, 6.637], [7.635, 9.194, 5.533], [6.166, 7.229, 4.578], [7.938, 10.239, 0.81], [4.166, 7.524, 2.606], [1.393, 8.799, 5.023], [3.571, 7.021, 0.005], [10.417, 4.443, 1.926], [3.888, 10.026, 6.033], [8.546, 0.086, 3.384], [3.035, 2.466, 9.273], [9.499, 7.46, 5.7]], "Ta": [[5.057, 6.309, 9.868], [1.981, 10.539, 5.547], [2.733, 6.168, 7.066], [5.729, 9.875, 5.305], [1.537, 10.833, 1.14], [9.602, 3.805, 0.36], [8.572, 8.51, 7.178], [1.25, 4.819, 2.968], [5.706, 2.847, 5.541], [9.368, 1.113, 4.811], [4.68, 6.081, 3.675], [4.755, 1.864, 8.973], [8.482, 5.369, 8.377], [9.092, 4.16, 4.683], [3.113, 1.909, 2.886], [0.349, 10.449, 8.65], [6.846, 8.81, 10.526], [9.331, 8.883, 1.816]], "Ti": [[5.745, 6.497, 6.376], [9.65, 2.563, 7.538], [4.212, 9.172, 7.923], [8.153, 1.006, 1.78], [1.474, 3.177, 5.838], [1.672, 3.7, 9.096], [4.249, 9.401, 2.043], [10.211, 7.369, 10.15], [8.09, 7.549, 4.237], [0.353, 7.363, 4.782]]}}, "run_times": ["melt and quench on the learned potential PET-MAD-S 1.6 (with VASP's single points, to correct its pressure), 6 runs (100 to 103 atoms): 5,015 to 8,744 s each on 4 vCPUs (AMD EPYC, Intel Xeon).", "r²SCAN+rVV10 relaxation in VASP, 6 runs (100 to 103 atoms): 326 to 3,262 s each on 16 vCPUs (AMD EPYC, Intel Xeon).", "r²SCAN response to a field in VASP, 4 runs (100 to 103 atoms): 2,190 to 3,337 s each on 16 vCPUs (AMD EPYC).", "r²SCAN response to a field in VASP (again, by damped steps, as the Born charges had missed their sum rule), 2 runs (103 atoms): 3,954 to 5,090 s each on 16 vCPUs (AMD EPYC).", "r²SCAN+rVV10 force constants in VASP, 4 runs (100 to 103 atoms): 687 to 1,165 s each on 16 vCPUs (AMD EPYC, Intel Xeon).", "r²SCAN+rVV10 elastic constants in VASP, with no result, 2 runs: 1,824 to 1,951 s each on 16 vCPUs (AMD EPYC, Intel Xeon).", "HSE06 levels in VASP, 4 runs (100 to 103 atoms): 194 to 401 s each on 16 vCPUs (AMD EPYC, Intel Xeon).", "r²SCAN optical spectrum in VASP, 4 runs (100 to 103 atoms): 783 to 1,024 s each on 16 vCPUs (AMD EPYC, Intel Xeon).", "r²SCAN+rVV10 elastic constants in VASP, 4 runs (100 to 103 atoms): 1,334 to 1,736 s each on 16 vCPUs (AMD EPYC)."]}